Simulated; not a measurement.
{"material": "PbGeO₃/CaGeO₃ on CaGeO₃(001)", "family": "junctions of perovskite oxides", "design": {"substrate": "CaGeO3", "face": "001", "first": "PbGeO3", "second": "CaGeO3"}, "junction": "PbGeO₃/CaGeO₃ on CaGeO₃(001)", "structure": "perovskite", "substrate": "CaGeO₃", "face": "(001)", "method": {"program": "dft", "version": "0.2.0 for most permittivities and relaxations of superlattices", "settings": "PAW at 520 eV. Each layer is relaxed in r²SCAN as a strained bulk crystal. Its band edges are those of a dielectric-dependent hybrid, which is PBE0 with its share of exact exchange set once to the inverse of the layer's electronic permittivity in r²SCAN. r²SCAN adds the shifts from a finer k-mesh and from spin–orbit coupling. The potentials at the atoms of an r²SCAN superlattice line up the two layers, whose middles are held while the interfaces relax, and the barriers are the mean of its two interfaces'."}, "check_against_measurements": {"summary": "The barrier for holes was compared with five measured junctions (Schafranek et al., 2011; Treske et al., 2015; Baniecki et al., 2017; Kim et al., 2019; Hoffmann et al., 2026), which are too few for a verdict. Two of the five are photoemission values that their authors think 0.3 and 0.4 eV too small, and two more junctions were left out since laboratories disagree. Its mean error was 0.58 eV in a value, more than the measured values' mean size of 0.34 eV, and 0.43 eV in a change between two junctions, which beats predicting no change (0.73 eV) only through one of the five. Two barriers calculated as 1.1 eV were measured as 0.16 and 0.30 eV, and one calculated as −0.54 eV as 0.15 eV. HSE06, which hadn't been chosen beforehand, did better on the same five, with 0.37 eV in a value and 0.16 eV in a change. The barrier for electrons did worse than predicting no change, with a mean error of 1.2 eV on six junctions, whose values were derived from valence offsets and gaps, or from tunnelling fits that their authors call underestimates (Kim et al., 2017 and 2019; Cho et al., 2021). Alloys and the gaps are unchecked.", "properties": {"barrier for holes": {"bar": "missed, with too few cases, an error in a change of 0.43 eV, against a bar of 0.35 and 0.73 for predicting no change, and an error in a value of 0.58 eV, against a bar of 0.17", "least_change_taken_as_resolved": "0.75 eV"}}, "failed": {"barrier for electrons": "an error in a change of 0.83 eV, against a bar of 0.13 and 0.27 for predicting no change"}}, "warnings": "An alloy is one small ordered cell, the interfaces are undoped, and the atoms don't vibrate. Whether a layer could be grown, or would relax its strain, separate or take another structure, is untested. Each bulk layer keeps a centre of inversion, so a ferroelectric is calculated unpolarised. The superlattice's free planes can polarise. In five junctions with a titanate, barring their moves in the plane changed the r²SCAN line-up by up to 0.05 eV. Relaxed in the DFT code's r²SCAN, eleven alloys' lattice constants lay from 0.1% below to 0.8% above the interpolated ones, so an alloy's strains can be out by that much. Two B cations in equal amounts are in rock-salt order, whose gap may be far from a random alloy's. The layers share an AO plane at one interface and a BO₂ plane at the other, and the barriers are the mean of the two. Those planes leave no charge even where the cations' valences differ, so any electron gas is left out.", "definitions": "The barrier for electrons is the second layer's conduction edge less the first's, and that for holes is the first's valence edge less the second's. Of the four methods, the last is the result, and the only one that the check against measurements speaks of. The substrate only sets the lattice in the plane. Strain is positive under tension, against a lattice that in an alloy is interpolated linearly between calculated ones.", "barriers_from_the_first_layer_into_the_second_eV": {"r²SCAN": {"electrons": 1.625, "holes": 0.941}, "HSE06": {"electrons": 1.659, "holes": 1.282}, "dielectric-dependent hybrid": {"electrons": 1.908, "holes": 1.672}, "that hybrid with spin–orbit coupling": {"electrons": 1.935, "holes": 1.671}}, "calculated_alignment": "straddling (type I)", "layers": [{"material": "PbGeO₃", "is_an_ordered_model_of_an_alloy": false, "strains_along_the_cell_vectors_in_the_plane_percent": [-2.95, -2.95], "principal_strains_in_the_plane_percent": [-2.95, -2.95], "strain_along_the_growth_percent": 3.39, "mean_bonds_A": {"Ge–O": 1.907}, "mean_B_O_B_angles_degrees": {"in the plane": 172.4, "across the plane": 180.0}, "electronic_permittivity_r2scan": 6.03, "share_of_exact_exchange": 0.166, "orbitals_of_the_edges_r2scan": {"valence": {"O 2s": 0.005, "O 2p": 0.612, "Ge 4p": 0.008, "Pb 6s": 0.374}, "conduction": {"O 2s": 0.204, "O 2p": 0.193, "Ge 4s": 0.597, "Pb 6s": 0.006}}, "gap_eV": {"r²SCAN": 0.321, "HSE06": 0.956, "dielectric-dependent hybrid": 0.998, "that hybrid with spin–orbit coupling": 0.974}, "structure_before_relaxing_A": {"symbols": ["O", "O", "O", "O", "O", "O", "O", "O", "O", "O", "O", "O", "Ge", "Ge", "Ge", "Ge", "Pb", "Pb", "Pb", "Pb"], "cell": [[5.271, 0.0, 0.0], [0.0, 5.271, 0.0], [0.0, 0.0, 7.820056]], "positions": [[1.185975, 1.449525, -0.195491], [3.821475, 1.185975, 0.195491], [1.449525, 4.085025, -0.195491], [4.085025, 3.821475, 0.195491], [0.263564, 0.0, 1.955014], [2.371936, 2.6355, 1.955014], [1.449525, 1.185975, 4.105519], [4.085025, 1.449525, 3.714537], [1.185975, 3.821475, 4.105519], [3.821475, 4.085025, 3.714537], [-0.263564, 0.0, 5.865042], [2.899064, 2.6355, 5.865042], [0.0, 0.0, 0.0], [2.6355, 2.6355, 0.0], [0.0, 0.0, 3.910028], [2.6355, 2.6355, 3.910028], [2.6355, 0.0, 1.955014], [0.0, 2.6355, 1.955014], [2.6355, 0.0, 5.865042], [0.0, 2.6355, 5.865042]]}, "structure_after_relaxing_A": {"symbols": ["O", "O", "O", "O", "O", "O", "O", "O", "O", "O", "O", "O", "Ge", "Ge", "Ge", "Ge", "Pb", "Pb", "Pb", "Pb"], "cell": [[5.271, 0.0, 0.0], [0.0, 5.271, 0.0], [0.0, 2e-06, 7.941502]], "positions": [[1.230674, 1.404832, 7.941491], [3.866174, 1.23067, 1.1e-05], [1.404826, 4.040332, 7.941491], [4.040326, 3.86617, 1.1e-05], [2.5e-05, 1e-06, 1.985376], [2.635475, 2.635501, 1.985376], [1.404826, 1.230671, 3.970762], [4.040326, 1.404831, 3.97074], [1.230674, 3.866171, 3.970762], [3.866174, 4.040331, 3.97074], [5.270975, 2e-06, 5.956127], [2.635525, 2.635502, 5.956127], [0.0, 0.0, 0.0], [2.6355, 2.6355, 0.0], [0.0, 1e-06, 3.970751], [2.6355, 2.635501, 3.970751], [2.635504, 1e-06, 1.985376], [-4e-06, 2.635501, 1.985376], [2.635496, 2e-06, 5.956127], [4e-06, 2.635502, 5.956127]]}}, {"material": "CaGeO₃", "is_an_ordered_model_of_an_alloy": false, "strains_along_the_cell_vectors_in_the_plane_percent": [0.0, 0.0], "principal_strains_in_the_plane_percent": [0.0, 0.0], "strain_along_the_growth_percent": -0.05, "mean_bonds_A": {"Ge–O": 1.899}, "mean_B_O_B_angles_degrees": {"in the plane": 157.4, "across the plane": 158.1}, "electronic_permittivity_r2scan": 4.07, "share_of_exact_exchange": 0.245, "orbitals_of_the_edges_r2scan": {"valence": {"O 2p": 0.994}, "conduction": {"O 2s": 0.195, "O 2p": 0.301, "Ge 4s": 0.48, "Ca 4s": 0.019}}, "gap_eV": {"r²SCAN": 2.888, "HSE06": 3.897, "dielectric-dependent hybrid": 4.579, "that hybrid with spin–orbit coupling": 4.58}, "structure_before_relaxing_A": {"symbols": ["O", "O", "O", "O", "O", "O", "O", "O", "O", "O", "O", "O", "Ge", "Ge", "Ge", "Ge", "Ca", "Ca", "Ca", "Ca"], "cell": [[5.271, 0.0, 0.0], [0.0, 5.271, 0.0], [0.0, 0.0, 7.454]], "positions": [[1.185975, 1.449525, -0.186358], [3.821475, 1.185975, 0.186358], [1.449525, 4.085025, -0.186358], [4.085025, 3.821475, 0.186358], [0.263539, 0.0, 1.8635], [2.371961, 2.6355, 1.8635], [1.185975, 1.449525, 3.913358], [3.821475, 1.185975, 3.540642], [1.449525, 4.085025, 3.913358], [4.085025, 3.821475, 3.540642], [-0.263539, 0.0, 5.5905], [2.899039, 2.6355, 5.5905], [0.0, 0.0, 0.0], [2.6355, 2.6355, 0.0], [0.0, 0.0, 3.727], [2.6355, 2.6355, 3.727], [2.6355, 0.0, 1.8635], [0.0, 2.6355, 1.8635], [2.6355, 0.0, 5.5905], [0.0, 2.6355, 5.5905]]}, "structure_after_relaxing_A": {"symbols": ["O", "O", "O", "O", "O", "O", "O", "O", "O", "O", "O", "O", "Ge", "Ge", "Ge", "Ge", "Ca", "Ca", "Ca", "Ca"], "cell": [[5.271, 0.0, 0.0], [0.0, 5.271, 0.0], [0.0, 0.0, 7.450312]], "positions": [[1.127732, 1.50322, 7.188887], [3.763232, 1.13228, 0.261425], [1.507768, 4.13872, 7.188887], [4.143268, 3.76778, 0.261425], [0.356045, 0.060238, 1.862578], [2.279455, 2.695738, 1.862578], [1.127732, 1.50322, 3.986581], [3.763232, 1.13228, 3.463731], [1.507768, 4.13872, 3.986581], [4.143268, 3.76778, 3.463731], [4.914955, -0.060238, 5.587734], [2.991545, 2.575262, 5.587734], [0.0, 0.0, -0.0], [2.6355, 2.6355, -0.0], [0.0, 0.0, 3.725156], [2.6355, 2.6355, 3.725156], [2.669472, -0.178781, 1.862578], [-0.033972, 2.456719, 1.862578], [2.601528, 0.178781, 5.587734], [0.033972, 2.814281, 5.587734]]}}], "superlattice": {"thicknesses_A": {"CaGeO₃": 20.5, "PbGeO₃": 25.8}, "atoms_held": [1, 3, 6, 8, 11, 14, 17, 20, 23, 26, 29, 31, 34, 36, 39, 42, 45, 48, 51, 53, 56, 59, 63, 66, 70, 73, 76, 79, 82, 85, 89, 92, 95, 98, 102, 105, 108, 111, 115, 118], "structure_before_relaxing_A": {"symbols": ["O", "O", "O", "O", "O", "O", "O", "O", "O", "O", "O", "O", "O", "O", "O", "O", "O", "O", "O", "O", "O", "O", "O", "O", "O", "O", "O", "O", "O", "O", "O", "O", "O", "Ge", "Ge", "Ge", "Ge", "Ge", "Ge", "Ge", "Ge", "Ge", "Ge", "Ge", "Ca", "Ca", "Ca", "Ca", "Ca", "Ca", "Ca", "Ca", "Ca", "Ca", "Ca", "O", "O", "O", "O", "O", "O", "O", "O", "O", "O", "O", "O", "O", "O", "O", "O", "O", "O", "O", "O", "O", "O", "O", "O", "O", "O", "O", "O", "O", "O", "O", "O", "O", "O", "O", "O", "O", "O", "O", "Ge", "Ge", "Ge", "Ge", "Ge", "Ge", "Ge", "Ge", "Ge", "Ge", "Ge", "Ge", "Ge", "Pb", "Pb", "Pb", "Pb", "Pb", "Pb", "Pb", "Pb", "Pb", "Pb", "Pb", "Pb", "Pb"], "cell": [[5.271, 0.0, 0.0], [0.0, 5.271, 0.0], [0.0, 6e-06, 46.29824]], "positions": [[1.127732, 1.503227, 46.036815], [1.127732, 1.50322, 7.188887], [1.127732, 1.50322, 14.639199], [3.763232, 1.13228, 7.711737], [3.763232, 1.13228, 15.162049], [1.507768, 4.138727, 46.036815], [1.507768, 4.13872, 7.188887], [1.507768, 4.13872, 14.639199], [4.143268, 3.76778, 7.711737], [4.143268, 3.76778, 15.162049], [0.356045, 0.060238, 1.862578], [0.356045, 0.060238, 9.31289], [0.356045, 0.060238, 16.763202], [2.279455, 2.695738, 1.862578], [2.279455, 2.695738, 9.31289], [2.279455, 2.695738, 16.763202], [1.127732, 1.50322, 3.986581], [1.127732, 1.50322, 11.436893], [1.127732, 1.50322, 18.887205], [3.763232, 1.13228, 3.463731], [3.763232, 1.13228, 10.914043], [3.763232, 1.13228, 18.364355], [1.507768, 4.13872, 3.986581], [1.507768, 4.13872, 11.436893], [1.507768, 4.13872, 18.887205], [4.143268, 3.76778, 3.463731], [4.143268, 3.76778, 10.914043], [4.143268, 3.76778, 18.364355], [4.914955, 5.210762, 5.587734], [4.914955, 5.210762, 13.038046], [2.991545, 2.575262, 5.587734], [2.991545, 2.575262, 13.038046], [2.991545, 2.575262, 20.488358], [-0.0, -0.0, 0.0], [-0.0, 5.271, 7.450312], [-0.0, 5.271, 14.900624], [2.6355, 2.6355, 7.450312], [2.6355, 2.6355, 14.900624], [-0.0, -0.0, 3.725156], [-0.0, 5.271, 11.175468], [-0.0, 5.271, 18.62578], [2.6355, 2.6355, 3.725156], [2.6355, 2.6355, 11.175468], [2.6355, 2.6355, 18.62578], [2.669472, 5.092219, 1.862578], [2.669472, 5.092219, 9.31289], [2.669472, 5.092219, 16.763202], [5.237028, 2.456719, 1.862578], [5.237028, 2.456719, 9.31289], [5.237028, 2.456719, 16.763202], [2.601528, 0.178781, 5.587734], [2.601528, 0.178781, 13.038046], [0.033972, 2.814281, 5.587734], [0.033972, 2.814281, 13.038046], [0.033972, 2.814281, 20.488358], [1.230674, 1.40483, 22.473722], [1.230674, 1.404832, 30.415224], [1.230674, 1.404834, 38.356726], [3.866174, 1.23067, 22.473744], [3.866174, 1.230672, 30.415246], [3.866174, 1.230674, 38.356748], [3.866174, 1.23067, 1.1e-05], [1.404826, 4.04033, 22.473722], [1.404826, 4.040332, 30.415224], [1.404826, 4.040334, 38.356726], [4.040326, 3.86617, 22.473744], [4.040326, 3.866172, 30.415246], [4.040326, 3.866174, 38.356748], [4.040326, 3.86617, 1.1e-05], [2.5e-05, 5.271001, 24.459109], [2.5e-05, 5.271003, 32.400611], [2.5e-05, 5e-06, 40.342113], [2.635475, 2.635501, 24.459109], [2.635475, 2.635503, 32.400611], [2.635475, 2.635505, 40.342113], [1.404826, 1.230671, 26.444495], [1.404826, 1.230673, 34.385997], [1.404826, 1.230675, 42.327499], [4.040326, 1.404831, 26.444473], [4.040326, 1.404833, 34.385975], [4.040326, 1.404835, 42.327477], [1.230674, 3.866171, 26.444495], [1.230674, 3.866173, 34.385997], [1.230674, 3.866175, 42.327499], [3.866174, 4.040331, 26.444473], [3.866174, 4.040333, 34.385975], [3.866174, 4.040335, 42.327477], [5.270975, 5.271, 20.488358], [5.270975, 5.271002, 28.42986], [5.270975, 5.271004, 36.371362], [5.270975, 6e-06, 44.312864], [2.635525, 2.635502, 28.42986], [2.635525, 2.635504, 36.371362], [2.635525, 2.635506, 44.312864], [-0.0, 5.271, 22.473733], [-0.0, 5.271002, 30.415235], [-0.0, 5.271004, 38.356737], [2.6355, 2.6355, 22.473733], [2.6355, 2.635502, 30.415235], [2.6355, 2.635504, 38.356737], [2.6355, 2.6355, -0.0], [-0.0, 5.271001, 26.444484], [-0.0, 5.271003, 34.385986], [-0.0, 5.271005, 42.327488], [2.6355, 2.635501, 26.444484], [2.6355, 2.635503, 34.385986], [2.6355, 2.635505, 42.327488], [2.635504, 5.271001, 24.459109], [2.635504, 5.271003, 32.400611], [2.635504, 5e-06, 40.342113], [5.270996, 2.635501, 24.459109], [5.270996, 2.635503, 32.400611], [5.270996, 2.635505, 40.342113], [2.635496, 5.271, 20.488358], [2.635496, 5.271002, 28.42986], [2.635496, 5.271004, 36.371362], [2.635496, 6e-06, 44.312864], [4e-06, 2.635502, 28.42986], [4e-06, 2.635504, 36.371362], [4e-06, 2.635506, 44.312864]]}, "structure_after_relaxing_A": {"symbols": ["O", "O", "O", "O", "O", "O", "O", "O", "O", "O", "O", "O", "O", "O", "O", "O", "O", "O", "O", "O", "O", "O", "O", "O", "O", "O", "O", "O", "O", "O", "O", "O", "O", "Ge", "Ge", "Ge", "Ge", "Ge", "Ge", "Ge", "Ge", "Ge", "Ge", "Ge", "Ca", "Ca", "Ca", "Ca", "Ca", "Ca", "Ca", "Ca", "Ca", "Ca", "Ca", "O", "O", "O", "O", "O", "O", "O", "O", "O", "O", "O", "O", "O", "O", "O", "O", "O", "O", "O", "O", "O", "O", "O", "O", "O", "O", "O", "O", "O", "O", "O", "O", "O", "O", "O", "O", "O", "O", "O", "Ge", "Ge", "Ge", "Ge", "Ge", "Ge", "Ge", "Ge", "Ge", "Ge", "Ge", "Ge", "Ge", "Pb", "Pb", "Pb", "Pb", "Pb", "Pb", "Pb", "Pb", "Pb", "Pb", "Pb", "Pb", "Pb"], "cell": [[5.271, 0.0, 0.0], [0.0, 5.271, 0.0], [0.0, 6e-06, 46.29824]], "positions": [[1.140796, 1.479667, 46.190214], [1.127732, 1.50322, 7.188887], [1.12443, 1.506056, 14.639607], [3.763232, 1.13228, 7.711737], [3.756976, 1.126184, 15.143728], [1.494083, 4.11513, 46.190545], [1.507768, 4.13872, 7.188887], [1.510348, 4.142581, 14.654039], [4.143268, 3.76778, 7.711737], [4.144506, 3.766151, 15.159022], [0.288438, 0.038145, 1.871029], [0.356045, 0.060238, 9.31289], [0.31665, 0.071061, 16.756025], [2.346568, 2.673421, 1.871042], [2.279455, 2.695738, 9.31289], [2.315052, 2.665152, 16.753149], [1.121366, 1.507652, 3.967161], [1.127732, 1.50322, 11.436893], [1.082836, 1.534947, 18.836228], [3.754746, 1.120072, 3.486087], [3.763232, 1.13228, 10.914043], [3.76979, 1.145826, 18.401506], [1.513853, 4.143178, 3.967032], [1.507768, 4.13872, 11.436893], [1.466811, 4.108264, 18.742756], [4.151446, 3.755566, 3.486095], [4.143268, 3.76778, 10.914043], [4.119467, 3.776203, 18.437487], [4.921062, 5.210474, 5.592014], [4.914955, 5.210762, 13.038046], [2.985265, 2.574959, 5.591993], [2.991545, 2.575262, 13.038046], [2.849629, 2.658693, 20.541995], [0.016841, -0.024593, -0.004771], [0.0, 5.271, 7.450312], [-0.007019, 5.277754, 14.896224], [2.6355, 2.6355, 7.450312], [2.639992, 2.632769, 14.895948], [-0.01011, 5.270765, 3.731034], [0.0, 5.271, 11.175468], [0.004233, 5.266076, 18.622283], [2.645322, 2.635234, 3.731017], [2.6355, 2.6355, 11.175468], [2.609752, 2.617961, 18.62417], [2.650152, 5.118008, 1.855708], [2.669472, 5.092219, 9.31289], [2.657471, 5.097975, 16.751692], [5.255914, 2.482471, 1.85572], [5.237028, 2.456719, 9.31289], [5.245129, 2.485259, 16.78128], [2.600619, 0.175961, 5.586169], [2.601528, 0.178781, 13.038046], [0.034683, 2.811468, 5.586227], [0.033972, 2.814281, 13.038046], [-0.003235, 2.731722, 20.582367], [1.176082, 1.469687, 22.34968], [1.230674, 1.404832, 30.415224], [1.22442, 1.412229, 38.34782], [3.854364, 1.22743, 22.556841], [3.866174, 1.230672, 30.415246], [3.86211, 1.228114, 38.360848], [3.797456, 1.152622, 0.173802], [1.402455, 4.042475, 22.412426], [1.404826, 4.040332, 30.415224], [1.410706, 4.047656, 38.34794], [4.083371, 3.831934, 22.532917], [4.040326, 3.866172, 30.415246], [4.04403, 3.86366, 38.361001], [4.108405, 3.78818, 0.174095], [0.052606, 5.279226, 24.461021], [2.5e-05, 5.271003, 32.400611], [0.017971, 5.275017, 40.335963], [2.590473, 2.629667, 24.464516], [2.635475, 2.635503, 32.400611], [2.616894, 2.639146, 40.335992], [1.412157, 1.224868, 26.467922], [1.404826, 1.230673, 34.385997], [1.386756, 1.251115, 42.350639], [4.038667, 1.400613, 26.433917], [4.040326, 1.404833, 34.385975], [4.034023, 1.401118, 42.286261], [1.232731, 3.866834, 26.466932], [1.230674, 3.866173, 34.385997], [1.247295, 3.886152, 42.350487], [3.867853, 4.041063, 26.425911], [3.866174, 4.040333, 34.385975], [3.871523, 4.036704, 42.285682], [5.138692, 5.213824, 20.550183], [5.262993, 5.269407, 28.430889], [5.270975, 5.271004, 36.371362], [5.194079, 0.004927, 44.309188], [2.645702, 2.636051, 28.430268], [2.635525, 2.635504, 36.371362], [2.711529, 2.640934, 44.309099], [-0.010774, 5.285284, 22.479475], [0.0, 5.271002, 30.415235], [0.001668, 5.27183, 38.354568], [2.646957, 2.643444, 22.477681], [2.6355, 2.635502, 30.415235], [2.63353, 2.636301, 38.35457], [2.618053, 2.610958, -0.004744], [0.006957, 5.272685, 26.449705], [0.0, 5.271003, 34.385986], [-0.008585, 5.270239, 42.318597], [2.631708, 2.634845, 26.44778], [2.6355, 2.635503, 34.385986], [2.64326, 2.634763, 42.318626], [2.643229, 5.269996, 24.481668], [2.635504, 5.271003, 32.400611], [2.635661, 5.26988, 40.337382], [5.26695, 2.640186, 24.450713], [5.270996, 2.635503, 32.400611], [5.270501, 2.63434, 40.33747], [2.619922, 5.304506, 20.551616], [2.637238, 5.27015, 28.431417], [2.635496, 5.271004, 36.371362], [2.625584, -0.008251, 44.293236], [-0.000369, 2.635452, 28.43048], [4e-06, 2.635504, 36.371362], [0.009275, 2.627181, 44.293405]]}}, "run_times": ["r²SCAN relaxation of a strained layer in the DFT code, 4 runs (20 atoms): 20 to 26 s each on 16 vCPUs (AMD EPYC).", "r²SCAN bands and permittivity of a strained layer in the DFT code, 2 runs (20 atoms): 51 to 56 s each on 16 vCPUs (AMD EPYC).", "r²SCAN, HSE06, dielectric-dependent hybrid and spin–orbit levels of a strained layer in the DFT code, 2 runs (20 atoms): 120 to 147 s each on 16 vCPUs (Intel Xeon).", "r²SCAN relaxation of the superlattice (120 atoms): 255 s on 16 vCPUs (AMD EPYC)."]}